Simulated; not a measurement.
{"formula": "CeP", "space_group": "Cmmm", "property": "altermagnetism and spin splitting", "method": {"name": "r²SCAN", "program": "dft", "known_error": "Its classing of a given order agreed with a second analysis for all 137 antiferromagnets in our tests, so it is as sure as the calculated order and structure."}, "notes": ["The remaining notes are on the crystal's structure and ground state.", "r²SCAN leaves the 4f electron of trivalent Ce at the Fermi level, which can make an insulator a metal. A partly filled 4f shell has several states in r²SCAN, and a calculation can end in one that is up to 0.1 eV per atom above the lowest.", "r²SCAN can give a metal moments that are too large, or that the real one lacks, and can choose the wrong order."], "structure": {"cell": {"a": 4.802, "b": 5.279, "c": 3.614}, "sites": [["Ce", "2a", 0, 0, 0], ["P", "2c", 0.5, 0, 0.5]], "relaxed_in": "r²SCAN", "starting_structure": "a calculated one from the Materials Project"}, "values": {"is_altermagnet": false, "largest_spin_moment_within_a_sphere_μB": 0.97}, "measured": ["Measured on CeP (Fm-3m): ordered moment 0.81 μB (for Ce).", "Measured on CeP (phase not stated): ordered moment 0.8 μB (for Ce, at T = 0).", "Measured on CeP (Fm-3m): ordered moment 0.8 μB (for Ce)."], "ground_state": {"method": "r²SCAN", "program": "dft", "energy_above_hull_meV_per_atom": 384, "magnetic_order": "antiferromagnetic"}, "notes_on_the_results": {"notes": ["In the calculated order, spins are parallel out to 3.57 Å, and opposed in all of the Ce–Ce pairs at 3.61 Å and in none at 4.80 Å. The real crystal's pattern can be another.", "It isn't an altermagnet, since a translation takes one spin's atoms to the other's, which makes the two spins' bands the same at every k-point. None of the orders that were searched is one.", "The remaining notes are on the crystal's structure and ground state.", "The crystal's relaxation began in space group Pm-3m with 2 atoms in the primitive cell, and didn't keep that symmetry.", "The crystal lies 384 meV per atom above another structure of this formula, a measured one (COD 9008613) in space group Fm-3m.", "The search for the ground state has two passes, and its times and messages cover both. That descent is used where it ends clearly lower. The competing phases had no such descent, so a magnetic one may have a lower state too, which would raise the crystal against it.", "The filling of the orbitals can lower the symmetry, and so split sites and k-points that would be equivalent. The space group, polarity and names of k-points here are those of the structure with any slight distortion averaged out."]}}